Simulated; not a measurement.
{"formula": "C5H12ClN", "space_group": "P2_1/c", "property": "orbital make-up of the electronic states", "method": {"name": "r²SCAN+rVV10, with Löwdin's projections of the states", "program": "our DFT code", "known_error": "In our tests on 61 crystals, our DFT code and VASP agreed within 0.05 eV on a centre and 1 point on a share nine times in ten, but another choice of orbitals often changes a share by 10 to 60% of itself, and typically moves a centre by 0.1 eV, or by 0.3 for an early metal's d and 0.7 for a metal's p."}, "notes": ["Our DFT code projects the states on free atoms' orbitals, made orthogonal by Löwdin's method, and our own script averages over energy, so counts and shares are approximate.", "A shell's centre is the mean energy of the middle 80% of its filled states, over all its element's atoms, and its marks are the means around their 10% and 90% points. Its count includes its share of the bonds, so a formally empty shell has one too.", "Energies are from the valence-band top, and states are counted down to −12 eV. A shell may have gaps between its marks, so its centre is a mean and needn't be a level. Weight in a distant band can pull a mark far out, and the centre too.", "The shares of the highest filled and the lowest empty state are means over any states that are degenerate with them. Those within 0.3 eV can differ, since a flatter band nearby can outweigh that state.", "The rest of the states lies in shells that aren't named, such as most elements' outer s, or in no orbital, as between the atoms.", "The remaining notes are on the crystal's structure and ground state.", "In a crystal of molecules, the gap in r²SCAN+rVV10 was typically 35 to 45% narrower than by G₀W₀ in our tests."], "caution": "Some of these results are doubtful; see the notes after them.", "values": {"filled_shells": {"C 2p": {"electrons_per_atom": 3.1, "centre_eV": -4.66, "lower_mark_eV": -8.2, "upper_mark_eV": -2.5}, "H 1s": {"electrons_per_atom": 0.7, "centre_eV": -5.16, "lower_mark_eV": -10.4, "upper_mark_eV": -2.7}, "N 2p": {"electrons_per_atom": 3.1, "centre_eV": -5.87, "lower_mark_eV": -11.2, "upper_mark_eV": -1.7}, "Cl 3p": {"electrons_per_atom": 5.7, "centre_eV": -0.24, "lower_mark_eV": -1.0, "upper_mark_eV": -0.1}}, "shares_within_0.3_eV_of_the_valence_band_top_percent": {"Cl 3p": 88, "C 2p": 5, "N 2p": 3, "H 1s": 1, "the rest": 2}, "shares_within_0.3_eV_of_the_conduction_band_bottom_percent": {"C 2p": 60, "N 2p": 25, "Cl 3p": 6, "H 1s": 3, "the rest": 6}, "shares_of_the_highest_filled_state_percent": {"Cl 3p": 84, "N 2p": 6, "C 2p": 6, "H 1s": 1, "the rest": 2}, "shares_of_the_lowest_empty_state_percent": {"C 2p": 60, "N 2p": 24, "Cl 3p": 6, "H 1s": 3, "the rest": 6}}, "structure": {"cell": {"a": 6.555, "b": 15.206, "c": 8.069, "beta": 124.29}, "sites": [["C", "4e", 0.1261, 0.1517, 0.3138], ["C", "4e", 0.2375, 0.5779, 0.4498], ["C", "4e", 0.2459, 0.6322, 0.1735], ["C", "4e", 0.3063, 0.0896, 0.4809], ["C", "4e", 0.3401, 0.7256, 0.1957], ["H", "4e", 0.1086, 0.616, 0.0162], ["H", "4e", 0.1345, 0.2184, 0.3683], ["H", "4e", 0.145, 0.5718, 0.5263], ["H", "4e", 0.1615, 0.1551, 0.197], ["H", "4e", 0.1975, 0.7259, 0.6588], ["H", "4e", 0.2785, 0.0881, 0.6023], ["H", "4e", 0.283, 0.0233, 0.421], ["H", "4e", 0.3978, 0.5853, 0.2352], ["H", "4e", 0.3994, 0.7356, 0.095], ["H", "4e", 0.4288, 0.5595, 0.5198], ["H", "4e", 0.4987, 0.7364, 0.349], ["H", "4e", 0.4954, 0.1111, 0.5436], ["N", "4e", 0.1292, 0.6202, 0.2833], ["Cl", "4e", 0.1386, 0.0976, 0.8701]], "relaxed_in": "r²SCAN+rVV10", "starting_structure": "a measured one from the Crystallography Open Database"}, "ground_state": {"method": "r²SCAN+rVV10", "program": "our DFT code", "energy_above_hull_meV_per_atom": 145, "magnetic_order": "none"}, "notes_on_the_results": {"notes": ["What a shell has below the lowest energy that is counted, as in the 2s bands of N, O and F, is left out, so its count can be short. That limit may run through a band here, so the marks and centres of H 1s and N 2p may depend on it.", "The remaining notes are on the crystal's structure and ground state.", "Its volume ends 5% smaller than in the measured structure from which it began. The calculation leaves out thermal and zero-point expansion."]}, "run_times": {"this_property": ["Our DFT code, r²SCAN+rVV10 single point with density of states (76 atoms, 48 k-points, 324-point k-mesh for the density of states): 2.6 min on 16 vCPUs (Intel Xeon)."]}}